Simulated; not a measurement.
{"series": "Ions by the loss of X from Si(NH2)3X, in the gas", "what_changes": "the ligand X", "about": "These values are gathered from the members' own records, and the series may have further members that aren't given here. A pair of members is compared in the methods that have both. The methods disagree on it if two put it in opposite orders, each by more than any stated margin, and it's otherwise too close to tell if one is within that margin. Signs are counted likewise. A percentage is null where the mean size is within the margin. Agreement between methods doesn't show that they're right.", "quantities": [{"quantity": "the threshold at 0 K of dissociative attachment, with the electron on what is lost, in eV", "methods_and_checks": ["A threshold is the least energy that an electron has to bring for the parts at rest, with no barrier or resonance calculated, and a negative one means that the step gives out energy. Single points in PySCF, in a triple-zeta basis with diffuse functions (quadruple zeta for CCSD(T)), on ωB97X-D3(BJ) structures, with a shared spin–orbit shift and, unless the value is vertical, zero-point energy. A member may never have been made. Each ion has the lowest form that any start reached. Other isomers weren't searched for, and may lie lower. Thresholds of attachment aren't checked against measurements."], "members": [{"member": "e⁻ + SiH(NH2)3 → Si(NH2)3 + H⁻ (X = H)", "ωB97M-V": 3.33, "PBE0-D3(BJ)": 3.24, "r²SCAN-D4": 3.14, "B2GP-PLYP-D3(BJ)": 3.46, "CCSD(T)": 3.36}, {"member": "e⁻ + SiMe(NH2)3 → Si(NH2)3 + CH3⁻ (X = Me)", "ωB97M-V": 4.04, "PBE0-D3(BJ)": 3.92, "r²SCAN-D4": 3.8, "B2GP-PLYP-D3(BJ)": 3.98, "CCSD(T)": 3.98}, {"member": "e⁻ + SiF(NH2)3 → Si(NH2)3 + F⁻ (X = F)", "ωB97M-V": 3.75, "PBE0-D3(BJ)": 3.55, "r²SCAN-D4": 3.58, "B2GP-PLYP-D3(BJ)": 3.64, "CCSD(T)": 3.75}, {"member": "e⁻ + SiCl(NH2)3 → Si(NH2)3 + Cl⁻ (X = Cl)", "ωB97M-V": 1.62, "PBE0-D3(BJ)": 1.47, "r²SCAN-D4": 1.41, "B2GP-PLYP-D3(BJ)": 1.54, "CCSD(T)": 1.6}, {"member": "e⁻ + Si(NH2)4 → Si(NH2)3 + NH2⁻ (X = NH2, amido)", "ωB97M-V": 4.25, "PBE0-D3(BJ)": 4.1, "r²SCAN-D4": 4.0, "B2GP-PLYP-D3(BJ)": 4.15, "CCSD(T)": 4.16}], "agreement": {"margin": 0.05, "all methods": {"on_each_member's_sign": {"agree": 5, "disagree": 0}, "on_each_pair's_order": {"agree": 10, "disagree": 0}}, "PBE0-D3(BJ) against ωB97M-V": {"on_each_member's_sign": {"agree": 5, "disagree": 0}, "on_each_pair's_order": {"agree": 10, "disagree": 0}, "mean_difference": -0.142, "mean_absolute_difference_as_percent_of_the_mean_size": 4.2, "mean_absolute_difference_in_changes_between_members_as_percent_of_their_mean_size": 4.2}, "r²SCAN-D4 against ωB97M-V": {"on_each_member's_sign": {"agree": 5, "disagree": 0}, "on_each_pair's_order": {"agree": 10, "disagree": 0}, "mean_difference": -0.212, "mean_absolute_difference_as_percent_of_the_mean_size": 6.2, "mean_absolute_difference_in_changes_between_members_as_percent_of_their_mean_size": 3.5}, "B2GP-PLYP-D3(BJ) against ωB97M-V": {"on_each_member's_sign": {"agree": 5, "disagree": 0}, "on_each_pair's_order": {"agree": 10, "disagree": 0}, "mean_difference": -0.044, "mean_absolute_difference_as_percent_of_the_mean_size": 2.8, "mean_absolute_difference_in_changes_between_members_as_percent_of_their_mean_size": 8.7}, "CCSD(T) against ωB97M-V": {"on_each_member's_sign": {"agree": 5, "disagree": 0}, "on_each_pair's_order": {"agree": 10, "disagree": 0}, "mean_difference": -0.028, "mean_absolute_difference_as_percent_of_the_mean_size": 1.2, "mean_absolute_difference_in_changes_between_members_as_percent_of_their_mean_size": 5.0}}}, {"quantity": "the threshold at 0 K of dissociative ionisation, in eV", "methods_and_checks": ["A threshold is the least energy that an electron has to bring for the parts at rest, with no barrier or resonance calculated, and a negative one means that the step gives out energy. Single points in PySCF, in a triple-zeta basis with diffuse functions (quadruple zeta for CCSD(T)), on ωB97X-D3(BJ) structures, with a shared spin–orbit shift and, unless the value is vertical, zero-point energy. A member may never have been made. Each ion has the lowest form that any start reached. Other isomers weren't searched for, and may lie lower. The check that follows covers only the members that are marked as within it. On 16 measured thresholds of dissociative ionisation (of halomethanes, three hydrides and three carbonyls), ωB97M-V is off by a mean of 0.25 eV (2.1%), which passes the limit of 3% that was set beforehand, as do its trends."], "members": [{"member": "e⁻ + SiH(NH2)3 → Si(NH2)3⁺ + H + 2 e⁻ (X = H)", "ωB97M-V": 9.31, "PBE0-D3(BJ)": 9.25, "r²SCAN-D4": 9.29, "B2GP-PLYP-D3(BJ)": 9.27, "CCSD(T)": 9.42}, {"member": "e⁻ + SiMe(NH2)3 → Si(NH2)3⁺ + CH3 + 2 e⁻ (X = Me)", "ωB97M-V": 9.32, "PBE0-D3(BJ)": 9.27, "r²SCAN-D4": 9.13, "B2GP-PLYP-D3(BJ)": 9.23, "CCSD(T)": 9.37}, {"member": "e⁻ + SiF(NH2)3 → Si(NH2)3⁺ + F + 2 e⁻ (X = F)", "ωB97M-V": 12.31, "PBE0-D3(BJ)": 12.19, "r²SCAN-D4": 12.33, "B2GP-PLYP-D3(BJ)": 12.29, "CCSD(T)": 12.44}, {"member": "e⁻ + SiCl(NH2)3 → Si(NH2)3⁺ + Cl + 2 e⁻ (X = Cl)", "ωB97M-V": 10.43, "PBE0-D3(BJ)": 10.42, "r²SCAN-D4": 10.45, "B2GP-PLYP-D3(BJ)": 10.35, "CCSD(T)": 10.47}, {"member": "e⁻ + Si(NH2)4 → Si(NH2)3⁺ + NH2 + 2 e⁻ (X = NH2, amido)", "ωB97M-V": 10.15, "PBE0-D3(BJ)": 10.06, "r²SCAN-D4": 10.0, "B2GP-PLYP-D3(BJ)": 10.1, "CCSD(T)": 10.23}], "agreement": {"margin": 0.05, "all methods": {"on_each_member's_sign": {"agree": 5, "disagree": 0}, "on_each_pair's_order": {"agree": 9, "disagree": 0, "too_close_to_tell": 1}}, "PBE0-D3(BJ) against ωB97M-V": {"on_each_member's_sign": {"agree": 5, "disagree": 0}, "on_each_pair's_order": {"agree": 9, "disagree": 0, "too_close_to_tell": 1}, "mean_difference": -0.066, "mean_absolute_difference_as_percent_of_the_mean_size": 0.6, "mean_absolute_difference_in_changes_between_members_as_percent_of_their_mean_size": 3.7}, "r²SCAN-D4 against ωB97M-V": {"on_each_member's_sign": {"agree": 5, "disagree": 0}, "on_each_pair's_order": {"agree": 9, "disagree": 0, "too_close_to_tell": 1}, "mean_difference": -0.064, "mean_absolute_difference_as_percent_of_the_mean_size": 0.8, "mean_absolute_difference_in_changes_between_members_as_percent_of_their_mean_size": 8.3}, "B2GP-PLYP-D3(BJ) against ωB97M-V": {"on_each_member's_sign": {"agree": 5, "disagree": 0}, "on_each_pair's_order": {"agree": 9, "disagree": 0, "too_close_to_tell": 1}, "mean_difference": -0.056, "mean_absolute_difference_as_percent_of_the_mean_size": 0.5, "mean_absolute_difference_in_changes_between_members_as_percent_of_their_mean_size": 2.5}, "CCSD(T) against ωB97M-V": {"on_each_member's_sign": {"agree": 5, "disagree": 0}, "on_each_pair's_order": {"agree": 9, "disagree": 0, "too_close_to_tell": 1}, "mean_difference": 0.082, "mean_absolute_difference_as_percent_of_the_mean_size": 0.8, "mean_absolute_difference_in_changes_between_members_as_percent_of_their_mean_size": 3.4}}}, {"quantity": "the threshold at 0 K of dissociative attachment, with the electron on what remains, in eV", "methods_and_checks": ["A threshold is the least energy that an electron has to bring for the parts at rest, with no barrier or resonance calculated, and a negative one means that the step gives out energy. Single points in PySCF, in a triple-zeta basis with diffuse functions (quadruple zeta for CCSD(T)), on ωB97X-D3(BJ) structures, with a shared spin–orbit shift and, unless the value is vertical, zero-point energy. A member may never have been made. Each ion has the lowest form that any start reached. Other isomers weren't searched for, and may lie lower. Thresholds of attachment aren't checked against measurements."], "members": [{"member": "e⁻ + SiH(NH2)3 → Si(NH2)3⁻ + H (X = H)", "ωB97M-V": 3.28, "PBE0-D3(BJ)": 3.22, "r²SCAN-D4": 3.27, "B2GP-PLYP-D3(BJ)": 3.31, "CCSD(T)": 3.27}, {"member": "e⁻ + SiMe(NH2)3 → Si(NH2)3⁻ + CH3 (X = Me)", "ωB97M-V": 3.28, "PBE0-D3(BJ)": 3.25, "r²SCAN-D4": 3.12, "B2GP-PLYP-D3(BJ)": 3.26, "CCSD(T)": 3.22}, {"member": "e⁻ + SiF(NH2)3 → Si(NH2)3⁻ + F (X = F)", "ωB97M-V": 6.28, "PBE0-D3(BJ)": 6.17, "r²SCAN-D4": 6.31, "B2GP-PLYP-D3(BJ)": 6.33, "CCSD(T)": 6.29}, {"member": "e⁻ + SiCl(NH2)3 → Si(NH2)3⁻ + Cl (X = Cl)", "ωB97M-V": 4.39, "PBE0-D3(BJ)": 4.39, "r²SCAN-D4": 4.43, "B2GP-PLYP-D3(BJ)": 4.39, "CCSD(T)": 4.31}, {"member": "e⁻ + Si(NH2)4 → Si(NH2)3⁻ + NH2 (X = NH2, amido)", "ωB97M-V": 4.11, "PBE0-D3(BJ)": 4.04, "r²SCAN-D4": 3.98, "B2GP-PLYP-D3(BJ)": 4.13, "CCSD(T)": 4.08}], "agreement": {"margin": 0.05, "all methods": {"on_each_member's_sign": {"agree": 5, "disagree": 0}, "on_each_pair's_order": {"agree": 9, "disagree": 0, "too_close_to_tell": 1}}, "PBE0-D3(BJ) against ωB97M-V": {"on_each_member's_sign": {"agree": 5, "disagree": 0}, "on_each_pair's_order": {"agree": 9, "disagree": 0, "too_close_to_tell": 1}, "mean_difference": -0.054, "mean_absolute_difference_as_percent_of_the_mean_size": 1.3, "mean_absolute_difference_in_changes_between_members_as_percent_of_their_mean_size": 3.7}, "r²SCAN-D4 against ωB97M-V": {"on_each_member's_sign": {"agree": 5, "disagree": 0}, "on_each_pair's_order": {"agree": 9, "disagree": 0, "too_close_to_tell": 1}, "mean_difference": -0.046, "mean_absolute_difference_as_percent_of_the_mean_size": 1.7, "mean_absolute_difference_in_changes_between_members_as_percent_of_their_mean_size": 7.9}, "B2GP-PLYP-D3(BJ) against ωB97M-V": {"on_each_member's_sign": {"agree": 5, "disagree": 0}, "on_each_pair's_order": {"agree": 9, "disagree": 0, "too_close_to_tell": 1}, "mean_difference": 0.016, "mean_absolute_difference_as_percent_of_the_mean_size": 0.6, "mean_absolute_difference_in_changes_between_members_as_percent_of_their_mean_size": 2.4}, "CCSD(T) against ωB97M-V": {"on_each_member's_sign": {"agree": 5, "disagree": 0}, "on_each_pair's_order": {"agree": 9, "disagree": 0, "too_close_to_tell": 1}, "mean_difference": -0.034, "mean_absolute_difference_as_percent_of_the_mean_size": 0.9, "mean_absolute_difference_in_changes_between_members_as_percent_of_their_mean_size": 3.2}}}]}